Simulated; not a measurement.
{"what": "The least recoil energy that knocks SiO off a surface, as in sputtering and in the ion step of plasma atomic layer etching", "surface": "bare β-Si₃N₄(10-10), then modified (2 N replaced by 3 O: 1 in the cell, or 0.8 per nm²)", "kick": "It's given to the group SiO, led by its Si, with ligands that it shared with its neighbours, along the outward normal. All its atoms get the same velocity, whereas a real collision usually hits one. Of a recoil of the Si alone, only 64% would be the motion of the group as a whole, so its threshold could be quite different.", "series": "Other records change the material, its ending, the modifier, its coverage, the kicked atoms or the angle.", "method": "Born–Oppenheimer molecular dynamics in plane-wave PAW DFT, with r²SCAN in VASP, a cutoff of 400 eV and no dipole correction. It has Γ alone, Gaussian smearing of 0.08 eV, whose free energy it follows, and the PAW files H, N, O and Si.", "search": "The kicked atoms are given one common velocity, and the rest start still, at 0 K. Velocity Verlet moves them on VASP's forces, with no thermostat and a time step that keeps each move under about 0.1 Å. As bonds stretch, the electrons are solved again from spin-polarised starts, and a lower state is taken. A trial near the threshold then goes back to about where that state became the lower. The energy that it still gains is added to the outward motion of the kicked atoms and their ligands. A trial ends once the leading atom has turned back, or has come clear, with whatever it carries, by 2.5 Å more than the covalent radii's sum and at least 4 Å, or by 0.8 Å less once it's over the whole slab and pulled by under 0.2 eV/Å. One that does neither in 1.6 ps or 700 steps, or that nears the slab's next image, counts as not leaving. One that is clear counts as leaving if it has energy to spare. That is its kinetic energy along the normal, less the binding that remains and the numerical drift of the total energy, of which a hot molecule, or one with atoms that weren't kicked, is charged only its rise's share. The binding comes from the slab and the fragment calculated apart, each neutral and as it stands. Kicks are tried until one that takes it off and one that doesn't lie within 6%. That assumes that a stronger kick never does less, which can fail where the atom runs into others or can take them with it. Where that seemed likely, a weaker kick was tried too.", "limits": "This is one site and one direction, and counts only the first flight. What leaves is taken to be neutral, and the electrons stay in their lowest state that was found. Their total spin is free to change, which a real flight may be too quick for, and would then cost more. There are no vibrations, which would spread the threshold, and no spin–orbit coupling, which would lower it for a heavy open-shell atom. It isn't the ion energy at which sputtering begins, since an ion passes on only part of its energy, and that has to be turned outwards.", "check_against_measurements": "Three thresholds in r²SCAN were checked against electron-beam damage. A threshold's largest part is the energy to free an atom, which was checked by 24 elements' cohesive energies, without zero-point or spin–orbit terms. In r²SCAN those are a mean of 0.36 eV (6%) off, and the differences between elements 0.51 eV (25%), of which 94% have the right sign. The three thresholds meet the marks that were set beforehand, and those differences miss theirs, of 20%. Neither check has a surface of this sort, so it's unchecked.", "slab": "H₁₂N₄₆O₃Si₃₆, over 132 Å². The slab was cut from the bulk crystal, with six planes of Si. Its lowest layers are held at the bulk's places, and their cut bonds are capped with H. Its top was annealed with the learned potential PET-MAD-S 1.6, and r²SCAN+rVV10 then chose among several forms. Of the surface before its modification: This is the cleaved face, on which half of the threefold Si atoms have sunk towards a fourth N. It has states in the gap. The modified layer is the lowest, in r²SCAN+rVV10 in our DFT code, of those that learned potentials proposed after 4,853 trial structures. A plasma leaves a layer that is less ordered, and often thicker. Its lattice is r²SCAN+rVV10's, from our DFT code. Its free atoms were relaxed in r²SCAN in VASP, to a largest force of 0.04 eV/Å.", "threshold_in_r²SCAN": {"eV": 14.2, "between_eV": [13.97, 14.74], "found": "where the spare energy vanishes, by interpolation", "the_Si_leaves_just_above_it_as": "SiO", "ratio_to_the_frozen_removal_energy": 1.18}, "the_kicked_atoms": {"about": "In r²SCAN, before the kick. Bonds are judged by distance, up to 1.25 times the covalent radii's sum, but none is counted between a compound's cations, and only one for an H on a non-metal. Bader's charges scatter by about 0.1 e between like atoms.", "kicked_mass_Da": 44.1, "depth_of_the_Si_under_the_highest_atom_Å": 1.21, "bonds_to_the_rest_Å": {"Si–N": [1.71, 1.71, 1.77], "O–Si": [1.72]}, "bonds_within_the_group_Å": {"Si–O": [1.72]}, "Bader_charges_e": {"the_kicked_Si": 3.06, "the_whole_group": 1.49, "mean_of_the_atoms_that_hold_it": {"N": -2.28, "Si": 3.06}}, "the_slab's_gap_on_these_k_points_eV": 2.25}, "frozen_removal_energy": {"about": "The energy to take the kicked atoms far away with every atom frozen, theirs and the slab's, as single points on the r²SCAN structure. The slab and the free atoms are each neutral, and each the lowest that a few starting spins led to. The other methods start from r²SCAN's electronic states, and only rVV10 has long-range dispersion. Nothing relaxes, so it's more than a desorption energy.", "eV": {"r²SCAN": 12.02, "r²SCAN+rVV10": 12.23, "PBEsol": 11.67, "RPBE": 10.15, "HSE06": 12.61}, "the_methods": "agree that it costs energy", "spread_eV": 2.46, "spread_%_of_r²SCAN's": 20.5, "moments_in_r²SCAN_μB": {"free SiO": 0, "the slab that is left": 2.0}}, "trials_in_r²SCAN": [{"kick_eV": 13.97, "outcome": "SiO comes clear, but would fall back", "after_fs": 151, "steps_calculated": 67, "highest_rise_of_the_group's_centre_Å": 2.54, "kinetic_energy_along_the_normal_eV": 0.0, "binding_that_remains_eV": 0.16, "spare_eV": -0.24, "gained_by_changes_of_spin_state_eV": 0.03, "drift_of_the_total_energy_%_of_the_kick": 1.4}, {"kick_eV": 14.74, "outcome": "SiO leaves", "after_fs": 98, "steps_calculated": 50, "highest_rise_of_the_group's_centre_Å": 3.34, "kinetic_energy_along_the_normal_eV": 1.11, "binding_that_remains_eV": 0.24, "spare_eV": 0.76, "gained_by_changes_of_spin_state_eV": 0.02, "drift_of_the_total_energy_%_of_the_kick": 1.0}, {"kick_eV": 17.13, "outcome": "SiO leaves", "after_fs": 60, "steps_calculated": 39, "highest_rise_of_the_group's_centre_Å": 3.27, "kinetic_energy_along_the_normal_eV": 4.43, "binding_that_remains_eV": 0.25, "spare_eV": 4.04, "gained_by_changes_of_spin_state_eV": 0.03, "drift_of_the_total_energy_%_of_the_kick": 0.9}], "the_slowest_flight_that_left": {"about": "In r²SCAN, after the kick of 14.74 eV. The rise, the kinetic energy and the pull are along the normal, for the centre of mass of the kicked atoms with any ligands that hung on them, less any that have broken away. Their moment is that within the PAW spheres, which hold only part of it.", "columns": ["fs", "rise_Å", "kinetic_energy_eV", "the_cell's_potential_energy_eV", "pull_back_eV_per_Å", "moment_μB"], "rows": [[6.9, 0.53, 11.73, 2.81, 9.07, 0.0], [15.03, 1.05, 6.92, 6.53, 8.85, 0.0], [25.76, 1.54, 3.43, 8.23, 4.82, 0.29], [41.68, 2.05, 1.66, 9.77, 2.18, 0.38], [62.26, 2.54, 1.11, 11.86, 0.23, 0.1], [84.2, 3.03, 1.12, 11.27, -0.06, 0.0]], "hardest_pull_eV_per_Å": 9.62, "at_a_rise_of_Å": 0.71, "as_SiO_comes_clear": {"angle_from_the_normal_deg": 14, "kinetic_energy_of_its_sideways_motion_eV": 0.07, "kinetic_energy_of_its_rotation_and_vibration_eV": 0.2, "kinetic_energy_of_the_slab_eV": 3.06, "largest_move_of_an_atom_of_the_slab_Å": 1.17}}, "tests_of_the_method": {"The frozen removal energy in r²SCAN on a shifted 2×2 mesh": {"eV": 12.04, "difference_eV": 0.02, "difference_%": 0.1}}, "structure": {"about": "In Å, with atoms counted from 0.", "cell": [[11.558, 0.0, 0.0], [-1.572, 11.451, 0.0], [0.0, 0.0, 21.9]], "symbols": ["Si", "Si", "Si", "Si", "Si", "Si", "N", "N", "N", "N", "N", "N", "N", "N", "N", "N", "N", "N", "N", "N", "N", "N", "N", "N", "Si", "Si", "Si", "Si", "Si", "Si", "Si", "Si", "Si", "Si", "Si", "Si", "H", "H", "H", "H", "H", "H", "H", "H", "H", "H", "H", "H", "N", "N", "N", "N", "N", "N", "N", "N", "N", "N", "N", "N", "Si", "Si", "Si", "Si", "Si", "Si", "Si", "Si", "Si", "Si", "Si", "Si", "N", "N", "N", "N", "N", "N", "N", "N", "N", "N", "N", "Si", "Si", "Si", "Si", "Si", "Si", "N", "N", "N", "N", "O", "N", "O", "O"], "positions": [[8.683, 2.225, 3.477], [10.872, 0.317, 3.477], [6.495, 4.134, 3.477], [-0.071, 9.859, 3.477], [2.118, 7.951, 3.477], [4.306, 6.042, 3.477], [5.232, 0.477, 3.956], [5.848, 10.02, 3.956], [3.044, 2.386, 3.956], [8.037, 8.111, 3.956], [10.225, 6.203, 3.956], [0.855, 4.294, 3.956], [7.058, 2.571, 3.975], [9.247, 0.663, 3.975], [4.87, 4.48, 3.975], [9.863, 10.205, 3.975], [0.493, 8.297, 3.975], [2.681, 6.388, 3.975], [3.159, 9.145, 4.179], [5.348, 7.237, 4.179], [0.971, 11.054, 4.179], [7.536, 5.328, 4.179], [9.725, 3.42, 4.179], [0.355, 1.511, 4.179], [2.614, 10.729, 4.629], [4.802, 8.82, 4.629], [1.998, 1.186, 4.629], [6.991, 6.912, 4.629], [9.18, 5.004, 4.629], [-0.19, 3.095, 4.629], [6.138, 1.516, 4.997], [6.754, 11.059, 4.997], [3.95, 3.425, 4.997], [8.943, 9.15, 4.997], [-0.427, 7.242, 4.997], [1.761, 5.333, 4.997], [4.838, 0.961, 3.159], [5.454, 10.504, 3.159], [2.649, 2.87, 3.159], [7.642, 8.595, 3.159], [9.831, 6.686, 3.159], [0.461, 4.778, 3.159], [8.768, 2.326, 2.0], [10.956, 0.417, 2.0], [6.58, 4.234, 2.0], [0.014, 9.96, 2.0], [2.203, 8.051, 2.0], [4.391, 6.142, 2.0], [7.252, 0.59, 5.939], [7.843, 10.107, 5.952], [5.101, 2.541, 5.943], [10.053, 8.228, 5.938], [0.716, 6.355, 5.944], [2.904, 4.443, 5.944], [2.613, 10.75, 6.416], [4.848, 8.861, 6.385], [2.241, 1.368, 6.307], [7.051, 6.944, 6.384], [9.227, 4.986, 6.414], [-0.014, 3.335, 6.308], [3.914, 10.039, 7.366], [6.105, 8.082, 7.279], [3.27, 0.496, 7.401], [8.342, 6.18, 7.364], [10.536, 4.241, 7.399], [1.109, 2.348, 7.146], [7.323, 0.595, 7.719], [7.951, 10.22, 7.699], [5.114, 2.495, 7.703], [10.06, 8.288, 7.718], [0.684, 6.357, 7.705], [2.93, 4.462, 7.661], [8.983, 0.339, 8.162], [4.597, 4.183, 8.131], [0.226, 8.025, 8.094], [2.429, 6.075, 8.131], [2.881, 8.874, 8.333], [5.135, 6.976, 8.341], [0.62, 10.845, 8.421], [7.321, 5.002, 8.329], [4.796, 10.912, 8.389], [9.082, 7.175, 8.388], [-0.203, 5.207, 8.416], [1.242, 9.308, 8.216], [3.481, 7.33, 8.246], [-1.086, 11.253, 8.685], [5.709, 5.386, 8.246], [7.974, 3.438, 8.212], [10.217, 1.398, 8.683], [9.583, 3.03, 8.415], [6.831, 2.266, 8.095], [-1.978, 9.895, 8.161], [0.094, 1.193, 7.767], [1.942, 3.312, 8.2], [4.112, 1.446, 8.415], [6.944, 9.052, 8.238], [11.037, 0.494, 9.897]], "held_atoms": [0, 1, 2, 3, 4, 5, 6, 7, 8, 9, 10, 11, 12, 13, 14, 15, 16, 17, 18, 19, 20, 21, 22, 23, 24, 25, 26, 27, 28, 29, 30, 31, 32, 33, 34, 35, 36, 37, 38, 39, 40, 41, 42, 43, 44, 45, 46, 47], "kicked_atoms": [85, 96], "direction_of_the_kick": [0, 0, 1], "moves_of_over_0.2_Å_by_the_end_of_the_trial_at_14.74_eV": {"N 56": [-0.22, -0.14, 0.16], "N 57": [0.12, 0.17, 0.01], "Si 62": [-0.12, -0.24, 0.05], "Si 65": [-0.11, -0.11, 0.4], "N 78": [0.43, -0.11, 0.34], "N 79": [-0.08, 0.13, -0.17], "N 81": [0.28, -0.22, 0.04], "Si 83": [0.13, -0.17, 0.42], "Si 85": [-0.18, 0.15, 3.23], "Si 87": [-0.3, 0.11, 0.05], "Si 88": [-0.23, 0.32, -0.29], "N 89": [-0.32, 0.22, -0.08], "N 92": [-0.06, 0.53, 1.04], "O 93": [0.14, -0.03, 0.2], "O 95": [-0.11, 0.16, 0.05], "O 96": [1.25, -0.78, 3.52]}}, "run_times": ["r²SCAN relaxation in VASP (97 atoms): 632 s on 16 vCPUs (AMD EPYC).", "single point in VASP (r²SCAN), 7 runs (95 to 97 atoms): 71 to 918 s each on 16 vCPUs (AMD EPYC, Intel Xeon).", "single points of a free atom or molecule in VASP, in several spin states (r²SCAN), 4 runs (2 atoms): 41 to 84 s each on 16 vCPUs (AMD EPYC, Intel Xeon).", "a leg of a r²SCAN trajectory in VASP, 6 runs (97 atoms): 633 to 4,725 s each on 16 vCPUs (AMD EPYC, Intel Xeon).", "single points in VASP (r²SCAN, r²SCAN+rVV10, PBEsol, RPBE), 2 runs (95 to 97 atoms): 118 to 473 s each on 16 vCPUs (Intel Xeon).", "single points of a free atom or molecule in VASP, in several spin states (r²SCAN, r²SCAN+rVV10, PBEsol, RPBE) (2 atoms): 88 s on 16 vCPUs (Intel Xeon).", "r²SCAN single point in VASP, with Bader's charges by critic2 (97 atoms): 142 s on 16 vCPUs (AMD EPYC).", "single points in VASP (r²SCAN, HSE06), 2 runs (95 to 97 atoms): 219 to 862 s each on 16 vCPUs (AMD EPYC).", "single points of a free atom or molecule in VASP, in several spin states (r²SCAN, HSE06) (2 atoms): 71 s on 16 vCPUs (AMD EPYC)."]}